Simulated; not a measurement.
{"formula": "Cu9V4O18Cl2", "space_group": "P-1", "property": "band gap", "method": {"name": "HSE06, without phonons or spin–orbit coupling", "program": "dft", "known_error": "In our tests on nine magnetic oxides of copper, HSE06's gap was always wider than the measured one, by 1.4 eV on average."}, "notes": ["The least direct gap is taken within one spin.", "Excitations within a partly filled d shell can absorb light far below this gap.", "Coordinates of k are in the reciprocal axes of the conventional cell.", "The remaining notes are on the crystal's structure and ground state.", "r²SCAN can choose the wrong magnetic order, or give one to a crystal that really has none."], "caution": "The crystal's structure or ground state is in some doubt; see the notes after the results.", "values": {"band_gap_eV": 2.71, "gap_type": "between opposite spins", "valence_top_at": "zone-boundary point k = (0, 0.5, −0.5)", "conduction_bottom_at": "zone-boundary point k = (0, 0, 0.5)", "least_direct_gap_eV": 2.74, "least_direct_gap_at": "zone-boundary point k = (0, 0, 0.5)", "sizes_of_the_largest_moments_within_atomic_spheres_μB": {"Cu": 0.76, "O": 0.14}}, "structure": {"cell": {"a": 6.427, "b": 8.263, "c": 9.179, "alpha": 104.94, "beta": 96.19, "gamma": 107.24}, "sites": [["Cu", "1a", 0, 0, 0], ["Cu", "1b", 0, 0, 0.5], ["Cu", "1d", 0.5, 0, 0], ["Cu", "2i", 0.1467, 0.7255, 0.0306], ["Cu", "2i", 0.1657, 0.8308, 0.6872], ["Cu", "2i", 0.4107, 0.5389, 0.639], ["V", "2i", 0.1123, 0.5864, 0.3515], ["V", "2i", 0.3227, 0.2526, 0.8501], ["O", "2i", 0.0867, 0.7824, 0.4636], ["O", "2i", 0.1157, 0.5902, 0.172], ["O", "2i", 0.1265, 0.2341, 0.9653], ["O", "2i", 0.133, 0.5872, 0.6575], ["O", "2i", 0.1923, 0.8867, 0.9038], ["O", "2i", 0.2104, 0.0703, 0.6832], ["O", "2i", 0.3446, 0.5404, 0.4214], ["O", "2i", 0.3903, 0.4409, 0.8056], ["O", "2i", 0.4557, 0.7773, 0.0513], ["Cl", "2i", 0.3458, 0.1299, 0.2752]], "relaxed_in": "r²SCAN", "starting_structure": "a measured one from the Crystallography Open Database"}, "ground_state": {"method": "r²SCAN", "program": "dft", "energy_above_hull_meV_per_atom": 0, "band_gap_eV": 0.53, "magnetic_order": "ferrimagnetic", "kind_of_order_is_decided_in_this_method": false}, "notes_on_the_results": {"notes": ["The valence top is in the majority spin, and the conduction bottom in the other.", "The remaining notes are on the crystal's structure and ground state.", "The magnetic order is undecided, since the lowest states are too close to rank with confidence."]}, "run_times": {"this_property": ["HSE06 single point with band energies (33 atoms, 20 k-points, bands at 7 k-points, spin-polarised): 95 s on 32 vCPUs (AMD EPYC)."]}}